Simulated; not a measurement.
{"formula": "Ti3Nb", "space_group": "P6_3/mmc", "property": "optical response and colour of a metal", "method": {"name": "r²SCAN", "program": "dft", "known_error": "In our tests on 21 metals, its reflectance near 633 nm missed the measured one by 4 percentage points in the median, but by 19 to 28 in copper, TiN and AuAl₂, and in an earlier test by 38 in VN."}, "notes": ["The spectrum is that of independent particles, without local fields or spin–orbit coupling. The free electrons' damping isn't calculated, but taken as 0.1 eV. The transitions between bands are smeared by 0.1 eV, and their lifetimes, which would smooth peaks and dips, are left out.", "A reflectance is a flat surface's at normal incidence, and the colour is that of its mirror reflection in daylight. They and ε are means over polarisations. The film is free-standing and has that mean ε, and the sunlight is AM1.5G. The sphere is far smaller than the wavelength, and a value for a range is a mean over photon energy.", "The lowest plasmon is taken as the first energy at which ε₁ rises through zero with an ε₂ under 2, or under 5 if that zero is sharp. The strongest peak of energy loss can lie far higher. Over 8 eV ε₁ often grazes zero, so the plasmon can be many eV wide, and another zero could have counted. Its energy hasn't been tested against measurement."], "caution": "The crystal's structure or ground state is in some doubt; see the notes after the results.", "structure": {"cell": {"a": 5.835, "c": 4.76}, "sites": [["Ti", "6h", 0.8338, 0.6676, 0.25], ["Nb", "2c", "1/3", "2/3", 0.25]], "relaxed_in": "r²SCAN", "starting_structure": "a calculated one from the Open Quantum Materials Database"}, "values": {"unscreened_plasma_energy_of_free_electrons_eV": 4.14, "least_unscreened_plasma_energy_over_polarisations_eV": 4.03, "polarisation_of_plasmon_and_onset": "none, as they are those of the mean ε", "lowest_plasmon_eV": 9.91, "interband_onset_eV": null, "reflectance_percent": {"450 nm": 57, "550 nm": 63, "633 nm": 61, "650 nm": 60}, "permittivity_at_633_nm": {"ε1": -0.68, "ε2": 29}, "interband_ε2": {"0.5 eV": 41, "0.75 eV": 31, "1 eV": 47, "1.25 eV": 48, "1.5 eV": 39, "2 eV": 30, "3 eV": 19, "5 eV": 8.3}, "plasmonic_quality_−ε1/ε2_at_633_nm": 0.02, "colour_CIELAB": {"L*": 83, "a*": -1, "b*": 5, "C*": 5}, "sunlight_absorbed_by_an_opaque_piece_percent": 37, "daylight_through_a_10_nm_film_percent": 16, "width_of_hyperbolic_range_eV": 0.0, "absorption_of_a_small_sphere_in_water_um2_per_um3": {"400 to 700 nm": 12, "700 to 1350 nm": 3.4}, "mean_interband_ε2_from_800_to_2500_nm": 41}, "ground_state": {"method": "r²SCAN", "program": "dft", "energy_above_hull_meV_per_atom": 94, "magnetic_order": "none"}, "notes_on_the_results": {"notes": ["The free electrons' plasma energy is 4.14 eV (4.0 across c and 4.4 along c). The mean ε₁ first rises through zero at 0.75 eV, but with an ε₂ of 34 that is too damped to count as a plasmon. The lowest zero that is sharp, or has little loss, is the plasmon at 9.91 eV.", "Up to 8 eV, the mean ε₂ of the transitions between bands has local peaks of 49 at 1.2 eV and 4.8 at 7.4 eV. It is already over 1 at 0.3 eV, the lowest energy that is looked at, so no onset is given. A clear window, in which it stays under 1 just above the plasmon, is looked for only where the plasmon lies under 5 eV.", "At 633 nm, by axis, ε is 5.4 + 29i across c and −13 + 29i along c. Depending on the polarisation, it reflects 57% across c and 68% along c, a contrast of 11 points.", "The absorption of a small sphere of it in water has no strong, clear peak between 0.5 and 5 eV, but rises to 45 μm² per μm³ by 5 eV. The sphere's plasmon needs ε₁ near −3.5 and a small ε₂.", "From 0.73 eV to 1.43 eV, ε₁ is negative for one polarisation and positive for another, and that is the widest of several such stretches. But to count as hyperbolic it has to be larger in size than ε₂ in both, and no such range is 0.05 eV wide. Within that stretch it comes nearest at 1.24 eV, where ε is 12 + 49i across c and −11 + 49i along c.", "The remaining notes are on the crystal's structure and ground state.", "Another structure of this formula, one from the Materials Project in space group Amm2, lies 26 meV per atom below the crystal."]}, "run_times": {"this_property": ["r²SCAN single point with independent-particle optics (8 atoms, 576 k-points, 135 bands, k·p interpolation between the k-points): 43 s on 4 vCPUs (AMD EPYC)."]}}